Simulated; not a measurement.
{"formula": "CrON", "space_group": "C2/m", "property": "relaxed structure and formation energy", "method": {"name": "r²SCAN", "program": "dft", "known_error": "On oxides and halides in our tests, it missed measured formation enthalpies by 0.07 eV per atom and volumes by 1% on average. Its competing phases and elements may have used any of our builds. Put on one zero, their energies agreed within 0.13 meV per atom in nine of ten, but about one magnetic run in fifty ended in another state."}, "notes": ["A learned potential took the relaxation's first steps, and DFT finished it. No distortion of lower symmetry was looked for, except any that an order of spins or orbitals brings, so the crystal may be unstable against one.", "The hull is built from a list of measured and predicted phases of these elements, in the same method. Most of those were relaxed by a learned potential and then loosely by DFT, which in a few left the potential's cell as it was.", "In our tests the cohesive energies of 22 transition metals missed by 0.4 eV per atom on average, and a compound carries its elements' errors in proportion.", "Its gap is called direct or indirect in the zone of the magnetic cell, which is twice as large as the crystal's primitive cell and folds its bands.", "r²SCAN can choose the wrong magnetic order, or give one to a crystal that really has none."], "caution": "Some of these results are doubtful; see the notes after them.", "structure": {"cell": {"a": 6.512, "b": 2.972, "c": 5.245, "beta": 83.37}, "sites": [["Cr", "4i", 0.1798, 0, 0.2602], ["O", "4i", 0.1339, 0, 0.6339], ["N", "4i", 0.0936, 0.5, 0.0391]], "relaxed_in": "r²SCAN", "before_relaxation": {"source": "a calculated one from the Alexandria database", "space_group": "C2/m", "cell": {"a": 6.422, "b": 3.541, "c": 5.844, "beta": 99.43}, "sites": [["Cr", "4i", 0.113, 0, 0.2873], ["O", "4i", 0.1808, 0, 0.6431], ["N", "4g", 0, 0.3285, 0]]}}, "values": {"formation_energy_eV_per_atom": -1.14, "energy_above_hull_meV_per_atom": 408, "cohesive_energy_eV_per_atom": 4.85, "band_gap_eV": 0.39, "gap_is_direct": false, "least_direct_gap_eV": 0.54, "density_g_per_cm3": 5.4, "volume_Å3_per_atom": 8.4, "magnetic_order": "antiferromagnetic", "kind_of_order_is_decided_in_this_method": true, "net_moment_μB_per_formula_unit": 0.0, "dimensions_of_bonding": 3, "is_polar": false, "nearest_neighbours_Å": {"N–N": 1.33, "Cr–O": 1.95}, "neighbours": {"Cr": "4 O (1 at 1.95, 2 at 2.04 and 1 at 2.05 Å) and 3 N (2 at 2.00 and 1 at 2.03 Å)", "O": "4 Cr (1 at 1.95, 2 at 2.04 and 1 at 2.05 Å)", "N": "1 N at 1.33 Å and 3 Cr (2 at 2.00 and 1 at 2.03 Å)"}, "shortest_distances_of_other_pairs_Å": {"Cr–Cr": 2.97}, "lowest_mixture_of_other_formulas": [{"formula": "Cr2O3", "space_group": "R-3c", "share_of_atoms": 0.556, "formation_energy_eV_per_atom": -2.435, "structure_is_from": "the Materials Project"}, {"formula": "N2", "space_group": "Pa-3", "share_of_atoms": 0.222, "formation_energy_eV_per_atom": -0.016, "structure_is_from": "the Materials Project"}, {"formula": "CrN", "space_group": "Fm-3m", "share_of_atoms": 0.222, "formation_energy_eV_per_atom": -0.862, "structure_is_from": "the Materials Project"}], "energy_above_that_mixture_meV_per_atom": 408}, "notes_on_the_results": {"notes": ["The formation energy is relative to antiferromagnetic bcc Cr, O₂ molecules and N₂ molecules.", "Another structure of this formula, one from Alexandria in space group I4/mmm, lies 106 meV per atom below the crystal. That structure has a formation energy of −1.245 eV per atom and 9.8 Å³ per atom, and is listed with 6 atoms in its primitive cell. On its own mesh of k-points, that structure's gap is 0.3 eV in r²SCAN (a full calculation may find another magnetic order, and a gap that differs by about 1 eV).", "Without a U, the gap in r²SCAN of a compound with moments on an open d shell can be several times too narrow.", "Another antiferromagnetic order, with about half the gap in r²SCAN, wasn't relaxed, and may lie as low once it is."]}, "run_times": {"relaxation_and_ground_state": ["The learned potential PET-OMat, first guess at the structure, which DFT may not use (6 atoms): 6 s on 4 vCPUs (AMD EPYC).", "r²SCAN single point, 37 runs: from 7 s (6 atoms, 147 k-points, spin-polarised) to 54 s (12 atoms, 128 k-points, spin-polarised, light settings) on 4 vCPUs, summing to 11 min.", "r²SCAN single point, 26 runs (spin-polarised): from 6 s (12 atoms, 432 k-points, light settings) to 26 s (12 atoms, 896 k-points) on 16 vCPUs (AMD EPYC), summing to 4.3 min.", "r²SCAN relaxation, 21 runs (spin-polarised): from 8 s (12 atoms, 192 k-points, 2 steps) to 50 s (6 atoms, 1,792 k-points, 5 steps) on 16 vCPUs, summing to 6.2 min.", "r²SCAN relaxation, 3 runs (spin-polarised): from 25 s (12 atoms, 200 k-points, 2 steps) to 2.3 min (6 atoms, 858 k-points, 9 steps) on 4 vCPUs (Intel Xeon), summing to 4.7 min.", "r²SCAN single point with band energies, 3 runs (12 atoms, 432 k-points, spin-polarised): from 32 s (bands at 52 k-points) to 3.8 min (bands at 635 k-points) on 4 vCPUs (Intel Xeon), summing to 5.1 min.", "Together these used 4.2 vCPU-hours."]}}